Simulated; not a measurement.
{"formula": "YMn6Sn6", "space_group": "P6/mmm", "property": "magnetocrystalline anisotropy and orbital moments", "method": {"name": "r²SCAN with spin–orbit coupling, in the projected form, by second variation, summed by tetrahedra, without the spins' canting", "program": "dft", "known_error": "On 20 ferromagnetic metals in our tests, given their measured structures and orders, it had the measured easy direction for 16 and the anisotropy constant within a factor of two for 10, but another order can reverse its sign. r²SCAN has no unique form for spins that can tilt. On 60 random magnets with small cells, in the DFT code but with smearing, older PAW data and coarser k-meshes, the spin–orbit part in its multicollinear form, which we trust less, differed from the projected form's by a median of 21%, and had the other sign for 6."}, "notes": ["The anisotropy is for 0 K, and includes the dipolar energy. We haven't tested the orbital moments against measurements.", "An element's sites are numbered as they come in the structure.", "The remaining notes are on the crystal's structure and ground state.", "r²SCAN can give a metal moments that are too large, or that the real one lacks, and can choose the wrong order.", "r²SCAN's large moments on Mn made several metals' volumes over 5% too large in our tests."], "caution": "The crystal's structure or ground state is in some doubt; see the notes after the results.", "values": {"anisotropy_constant_MJ_per_m3": -0.73, "anisotropy_energy_meV_per_magnetic_atom": -0.19, "easy_plane_at_right_angles_to": "c", "direction_is_clear_of_the_k_point_error": true, "field_that_turns_it_out_of_the_plane_T": 1.9, "spin_magnetisation_T": 0.96, "orbital_moments_μB": {"spins along c": {"Y": 0.004, "Mn": 0.016, "Sn1": 0.009}, "spins along a": {"Y": -0.017, "Mn": 0.022, "Sn1": 0.001}}}, "structure": {"cell": {"a": 5.682, "c": 9.142}, "sites": [["Y", "1a", 0, 0, 0], ["Mn", "6i", 0.5, 0, 0.247], ["Sn", "2c", "1/3", "2/3", 0], ["Sn", "2d", "1/3", "2/3", 0.5], ["Sn", "2e", 0, 0, 0.3358]], "relaxed_in": "r²SCAN", "starting_structure": "a calculated one from the Materials Project"}, "measured": ["The measured direction of the moments is in the basal plane, at 3 K, from magnetisation curves, on a single crystal (Wang et al., arXiv:1906.07986, 2019).", "A measured direction is that of the real order, which may not be the calculated one, and can change with temperature."], "ground_state": {"method": "r²SCAN", "program": "dft", "energy_above_hull_meV_per_atom": 4, "magnetic_order": "ferromagnetic", "kind_of_order_is_decided_in_this_method": false}, "notes_on_the_results": {"notes": ["Spin–orbit coupling is added to the collinear state by second variation. In r²SCAN the spin moments within atomic spheres are Y −0.23, Mn 3.75, Sn1 −0.13, Sn2 −0.11, Sn3 −0.14 μB.", "The spins lie in the plane at right angles to c. Along c they cost 0.194 meV per magnetic atom more, so K = −0.73 MJ/m³, to within about 0.04 from the k-points and how they are summed.", "In meV per magnetic atom, the energy along a less that along c is made of −0.110 from spin–orbit coupling in second variation with smearing, +0.003 from removing the smearing and −0.086 from the dipolar fields between the atoms (without a sample's shape). Half the change in each element's spin–orbit energy is Y −0.018, Mn −0.060, Sn −0.040. That splits what two elements cause together equally between them, and would add up to the first part if second order were exact.", "Orbital moments are means over a site's atoms, projected on orthogonalised (Löwdin) atomic orbitals, in second variation, and positive where parallel to the atom's spin.", "As a magnet it has no easy axis, and so no magnetic hardness.", "The dipolar part is summed over the spin density of the run without spin–orbit coupling. It leaves out each atom's field on itself, taking an atom to be all the points that lie nearest to it. With touching spheres as the atoms, it would be −0.085 meV per magnetic atom, in place of −0.086.", "In its projected form, r²SCAN sees the spin density only along the direction that is being tested, so a tilt of the spins away from that direction has no exchange field. Symmetry lets the spins cant when they lie along some of these directions. The projected form leaves out the energy of that canting, which can exceed the whole anisotropy, and reverse its sign.", "The finest k-mesh has 1,568 points. The directions' energies are summed on it by tetrahedra, which have no smearing but converge more slowly with the k-mesh. The density, the spin and orbital moments and the elements' shares have a Gaussian smearing of 0.1 eV. The PAW data and the cutoff, of 528 eV, are the defaults of the DFT code.", "The remaining notes are on the crystal's structure and ground state.", "The magnetic order is undecided, since the lowest states are too close to rank with confidence."]}, "run_times": {"this_property": ["r²SCAN single point (13 atoms, 196 k-points, spin-polarised): 30 s on 4 vCPUs (Intel Xeon).", "NumPy and SciPy, dipolar sum over the spin density: 10 s on 4 vCPUs (Intel Xeon).", "r²SCAN single point with force-theorem magnetic anisotropy, continued from the converged state (13 atoms, 196 k-points, 1,568-point k-mesh for the non-self-consistent bands, spin-polarised): 4.2 min on 4 vCPUs (Intel Xeon).", "Together these used 19 vCPU-minutes."]}}